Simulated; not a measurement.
{"material": "amorphous MgO on InSb", "family": "amorphous insulators on silicon, germanium and other cubic channels", "design": {"channel": "InSb", "host": "Mg", "guest": null, "share": 0.1, "nitrogen": 0}, "what": "one periodic stack of amorphous MgO and InSb(001), with two interfaces", "formula": "In48Mg115O127Sb40", "method": "A stack is periodic, with two abrupt interfaces on InSb(001), and has no native oxide, interlayer, hydrogen or fixed charge. Both of the channel's faces end in In. The insulator has just enough extra anions to take the electrons of the faces' cut bonds. The insulator was melted and quenched between the faces by the learned potential PET-MAD, with every mass set to 25 u, under restraints that keep the channel whole, its back bonds free of anions, the anions apart and the film unpolarised. Then r²SCAN relaxed it for up to about eight steps at one k-point, with the channel's inner planes held, and lined up the two sides by the potentials at their atoms. The insulator's edges are medians over 6 cells of the glass alone, which PET-MAD quenched and r²SCAN relaxed. They are from PBE0 with 1/ε∞ of exact exchange, in one snapshot of PET-MAD's zero-point and 300 K vibrations. The channel's edges are HSE06's at r²SCAN's lattice, with the valence edge raised as spin–orbit coupling raises r²SCAN's. The code is our DFT code, but for the channel's lattice and spin–orbit shift and the glass's ε∞, which are VASP's.", "check_against_measurements": {"summary": "This method failed its check, against internal photoemission from one group on 12 channels and photoemission from seven groups on silicon. Between channels, a change in the insulator's conduction edge over the channel's valence edge was 0.68 eV off (root mean square), where 0.5 was allowed and predicting no change gives 0.70. A change of insulator was 0.69 eV off for electrons, against 0.64, and 0.87 for holes, against 0.92. Without silica, both were about twice as far off as predicting no change. Against internal photoemission, the conduction edges of insulators other than silica lay 0.5 eV too low on silicon, on average, and 0.5 eV too high on germanium. Barriers for holes were 0.7 eV too high on average, and Al₂O₃'s and HfO₂'s on silicon 0.9 to 2.3 eV too high. Nine of the alloy channels weren't compared, SiGe among them. The channel's gap, which the barrier for electrons subtracts, is unchecked, as are the density, the permittivity and the bonds.", "properties": {}}, "caveats": ["The potential feels no long-range field, and it sets where the ions near the interface end up, and so the interface's dipole. Melting eight pairs again in r²SCAN moved their mean barriers by up to 0.7 eV, and the standard errors leave that out.", "A stack has a gap if r²SCAN gives it over 0.3 eV at its one k-point. The others are averaged in, and the mean is unsound if they are the majority.", "By our own rule, a cell is partly crystallised if its cations' strongest Bragg peak is over half a perfect crystal's. Glassy ones have 0.15 to 0.4 of it, and some lie between.", "The hybrid's gaps of these glasses can miss those of real films by about 2 eV either way. Silica's is 9.9 eV against a measured 8.9 (Afanas'ev and Stesmans, 2000)."], "caution": "Some of these results are doubtful; see the notes after them.", "this_stack": {"electron_barrier_ev": 2.367, "hole_barrier_ev": 3.276, "r2scan_gap_at_one_k_point_ev": 0.948}, "mean_of_all_stacks": {"electron_barrier_ev": 2.729, "hole_barrier_ev": 2.915, "percent_with_a_gap": 90.0}, "partly_crystallised": false, "strongest_bragg_peak_of_the_cations": 0.139, "mean_atom_of_the_channel_faces": {"bonds_to_insulator_anions": 2.312, "bonds_to_insulator_cations": 1.188, "bonds_along_the_face": 0.0, "share_with_under_four_bonds": 0.062}, "largest_force_left_ev_angstrom": 0.059, "quench_ps": 13.8, "structure_from_learned_potential": {"lattice_angstrom": [[13.113, 0.0, 0.0], [0.0, 13.113, 0.0], [0.0, 0.0, 35.532]], "sites_fractional": [["In", 0.0439, 0.0197, 0.4587], ["In", 0.2074, 0.2447, 0.451], ["In", 0.9901, 0.5193, 0.4745], ["In", 0.2946, 0.7836, 0.4624], ["In", 0.4732, 0.9977, 0.4597], ["In", 0.8136, 0.2673, 0.4837], ["In", 0.4823, 0.4728, 0.4513], ["In", 0.763, 0.7623, 0.4577], ["Sb", 0.1026, 0.3989, 0.4156], ["Sb", 0.3633, 0.132, 0.4117], ["Sb", 0.1395, 0.8716, 0.4134], ["Sb", 0.374, 0.6281, 0.4147], ["Sb", 0.6414, 0.3586, 0.4204], ["Sb", 0.8778, 0.1287, 0.4231], ["Sb", 0.6248, 0.8878, 0.4171], ["Sb", 0.88, 0.6251, 0.4151], ["In", 0.9978, 0.2527, 0.3706], ["In", 0.2518, 0.0011, 0.3661], ["In", 0.0017, 0.7488, 0.3688], ["In", 0.2462, 0.499, 0.3689], ["In", 0.5056, 0.255, 0.3698], ["In", 0.7512, 0.0062, 0.3706], ["In", 0.5062, 0.7557, 0.37], ["In", 0.7466, 0.4975, 0.3707], ["Sb", 0.125, 0.125, 0.3229], ["Sb", 0.375, 0.375, 0.3229], ["Sb", 0.125, 0.625, 0.3229], ["Sb", 0.375, 0.875, 0.3229], ["Sb", 0.625, 0.125, 0.3229], ["Sb", 0.875, 0.375, 0.3229], ["Sb", 0.625, 0.625, 0.3229], ["Sb", 0.875, 0.875, 0.3229], ["In", 0.0, 0.0, 0.2768], ["In", 0.25, 0.25, 0.2768], ["In", 0.0, 0.5, 0.2768], ["In", 0.25, 0.75, 0.2768], ["In", 0.5, 0.0, 0.2768], ["In", 0.75, 0.25, 0.2768], ["In", 0.5, 0.5, 0.2768], ["In", 0.75, 0.75, 0.2768], ["Sb", 0.125, 0.375, 0.2307], ["Sb", 0.375, 0.125, 0.2307], ["Sb", 0.125, 0.875, 0.2307], ["Sb", 0.375, 0.625, 0.2307], ["Sb", 0.625, 0.375, 0.2307], ["Sb", 0.875, 0.125, 0.2307], ["Sb", 0.625, 0.875, 0.2307], ["Sb", 0.875, 0.625, 0.2307], ["In", 0.0, 0.25, 0.1845], ["In", 0.25, 0.0, 0.1845], ["In", 0.0, 0.75, 0.1845], ["In", 0.25, 0.5, 0.1845], ["In", 0.5, 0.25, 0.1845], ["In", 0.75, 0.0, 0.1845], ["In", 0.5, 0.75, 0.1845], ["In", 0.75, 0.5, 0.1845], ["Sb", 0.125, 0.125, 0.1384], ["Sb", 0.375, 0.375, 0.1384], ["Sb", 0.125, 0.625, 0.1384], ["Sb", 0.375, 0.875, 0.1384], ["Sb", 0.625, 0.125, 0.1384], ["Sb", 0.875, 0.375, 0.1384], ["Sb", 0.625, 0.625, 0.1384], ["Sb", 0.875, 0.875, 0.1384], ["In", 0.9969, 0.0044, 0.0887], ["In", 0.2508, 0.2502, 0.0932], ["In", 0.0019, 0.4967, 0.0919], ["In", 0.2496, 0.7554, 0.0912], ["In", 0.4963, 0.0029, 0.0926], ["In", 0.7554, 0.2459, 0.0919], ["In", 0.5048, 0.4977, 0.09], ["In", 0.7462, 0.752, 0.0932], ["Sb", 0.121, 0.3616, 0.0464], ["Sb", 0.3759, 0.1323, 0.045], ["Sb", 0.1317, 0.8843, 0.0421], ["Sb", 0.3842, 0.6376, 0.045], ["Sb", 0.6207, 0.3544, 0.0435], ["Sb", 0.8889, 0.1454, 0.0404], ["Sb", 0.6177, 0.8746, 0.0481], ["Sb", 0.8619, 0.6145, 0.0477], ["In", 0.0355, 0.2637, 0.9786], ["In", 0.2572, 0.0256, 0.9903], ["In", 0.011, 0.7244, 0.0104], ["In", 0.2322, 0.5155, 0.0113], ["In", 0.5087, 0.2172, 0.9889], ["In", 0.7316, 0.0239, 0.0091], ["In", 0.4826, 0.7837, 0.9924], ["In", 0.7885, 0.4414, 0.0058], ["O", 0.7769, 0.1268, 0.8975], ["Mg", 0.5702, 0.4229, 0.8165], ["O", 0.8069, 0.2924, 0.6769], ["Mg", 0.2992, 0.6506, 0.7543], ["O", 0.1022, 0.5893, 0.9068], ["Mg", 0.1615, 0.6624, 0.9524], ["O", 0.9865, 0.2009, 0.838], ["Mg", 0.7389, 0.4241, 0.7648], ["Mg", 0.666, 0.1404, 0.7856], ["O", 0.7648, 0.8863, 0.8849], ["O", 0.2666, 0.0279, 0.5453], ["O", 0.2423, 0.4975, 0.5597], ["Mg", 0.5311, 0.8185, 0.9059], ["O", 0.8713, 0.3659, 0.7679], ["O", 0.9199, 0.3841, 0.9741], ["Mg", 0.3931, 0.0282, 0.5802], ["O", 0.0705, 0.6254, 0.5076], ["O", 0.0643, 0.93, 0.506], ["O", 0.6047, 0.0887, 0.9731], ["O", 0.2455, 0.2751, 0.5067], ["Mg", 0.3579, 0.1622, 0.7965], ["Mg", 0.7262, 0.7655, 0.5351], ["Mg", 0.1015, 0.0891, 0.9241], ["Mg", 0.5853, 0.7771, 0.6482], ["O", 0.8635, 0.0762, 0.6896], ["Mg", 0.9676, 0.4813, 0.777], ["Mg", 0.4441, 0.9936, 0.759], ["O", 0.6814, 0.6714, 0.4942], ["Mg", 0.4748, 0.2765, 0.905], ["Mg", 0.3157, 0.3817, 0.5324], ["O", 0.2703, 0.5466, 0.9554], ["Mg", 0.9668, 0.8662, 0.7536], ["O", 0.0048, 0.7714, 0.8677], ["O", 0.6058, 0.4766, 0.6731], ["O", 0.6862, 0.8654, 0.624], ["O", 0.8035, 0.4275, 0.5955], ["Mg", 0.9336, 0.6546, 0.5442], ["O", 0.9455, 0.2622, 0.6127], ["Mg", 0.462, 0.7992, 0.5301], ["O", 0.4035, 0.8769, 0.5743], ["Mg", 0.0919, 0.7752, 0.5097], ["O", 0.5035, 0.1284, 0.7828], ["O", 0.5072, 0.5375, 0.9142], ["O", 0.7166, 0.5869, 0.8785], ["O", 0.387, 0.4487, 0.6641], ["Mg", 0.8768, 0.2161, 0.8746], ["Mg", 0.6073, 0.4324, 0.9239], ["O", 0.1622, 0.1547, 0.9696], ["O", 0.545, 0.057, 0.5824], ["O", 0.4295, 0.7464, 0.9381], ["Mg", 0.7817, 0.8971, 0.8043], ["Mg", 0.2276, 0.0408, 0.8659], ["Mg", 0.7511, 0.0173, 0.862], ["Mg", 0.9331, 0.9053, 0.5326], ["Mg", 0.488, 0.5801, 0.7773], ["Mg", 0.2046, 0.6959, 0.6505], ["Mg", 0.9838, 0.9809, 0.6132], ["Mg", 0.4242, 0.0861, 0.8978], ["Mg", 0.866, 0.2625, 0.7275], ["O", 0.8719, 0.5448, 0.5142], ["O", 0.4328, 0.4373, 0.5898], ["Mg", 0.0962, 0.7845, 0.5947], ["O", 0.427, 0.4331, 0.5019], ["Mg", 0.0775, 0.2561, 0.5231], ["O", 0.1304, 0.4053, 0.8619], ["Mg", 0.5359, 0.9625, 0.6872], ["O", 0.6967, 0.5022, 0.8072], ["O", 0.5792, 0.752, 0.8611], ["O", 0.2353, 0.7427, 0.8352], ["Mg", 0.9771, 0.2737, 0.7897], ["O", 0.7866, 0.1515, 0.755], ["Mg", 0.1073, 0.5148, 0.7001], ["Mg", 0.4902, 0.1952, 0.6875], ["Mg", 0.7241, 0.5392, 0.5114], ["O", 0.4227, 0.5977, 0.7236], ["O", 0.4557, 0.9481, 0.9065], ["Mg", 0.2852, 0.4476, 0.6138], ["Mg", 0.126, 0.3076, 0.736], ["Mg", 0.2039, 0.6799, 0.8814], ["Mg", 0.0216, 0.5085, 0.87], ["O", 0.8247, 0.7274, 0.9239], ["O", 0.8012, 0.6887, 0.5748], ["O", 0.8185, 0.9017, 0.7509], ["Mg", 0.5296, 0.2733, 0.7584], ["Mg", 0.2544, 0.2455, 0.9358], ["O", 0.974, 0.2, 0.9222], ["O", 0.8094, 0.9748, 0.963], ["Mg", 0.7252, 0.636, 0.7818], ["Mg", 0.9657, 0.7793, 0.6674], ["O", 0.2828, 0.5247, 0.7888], ["Mg", 0.6929, 0.6008, 0.6883], ["Mg", 0.5727, 0.6039, 0.8688], ["Mg", 0.2998, 0.5412, 0.6912], ["Mg", 0.487, 0.454, 0.7073], ["Mg", 0.1095, 0.8197, 0.826], ["Mg", 0.5205, 0.0372, 0.8309], ["Mg", 0.2674, 0.1882, 0.5947], ["O", 0.1245, 0.9315, 0.597], ["O", 0.0181, 0.763, 0.788], ["O", 0.0024, 0.7827, 0.5538], ["O", 0.9184, 0.5195, 0.9124], ["Mg", 0.0734, 0.1119, 0.7023], ["Mg", 0.1005, 0.5128, 0.5444], ["Mg", 0.6507, 0.1547, 0.9258], ["Mg", 0.4832, 0.2985, 0.597], ["O", 0.6165, 0.2373, 0.7153], ["Mg", 0.3189, 0.1463, 0.5186], ["O", 0.1936, 0.2118, 0.703], ["O", 0.7936, 0.343, 0.8754], ["O", 0.533, 0.8867, 0.735], ["O", 0.2195, 0.8391, 0.7615], ["O", 0.5585, 0.151, 0.8801], ["Mg", 0.4231, 0.4634, 0.8754], ["O", 0.1035, 0.1506, 0.4816], ["Mg", 0.7826, 0.5905, 0.9261], ["Mg", 0.3389, 0.3952, 0.7605], ["Mg", 0.029, 0.4851, 0.953], ["O", 0.2404, 0.7693, 0.5182], ["Mg", 0.7948, 0.4881, 0.8484], ["O", 0.2442, 0.7327, 0.595], ["O", 0.0885, 0.5836, 0.9919], ["Mg", 0.2176, 0.4637, 0.9075], ["O", 0.4441, 0.9174, 0.8101], ["Mg", 0.8986, 0.4105, 0.5453], ["O", 0.3896, 0.2141, 0.5649], ["Mg", 0.0818, 0.6979, 0.7441], ["O", 0.0409, 0.8114, 0.7111], ["Mg", 0.887, 0.1695, 0.6499], ["O", 0.3094, 0.5691, 0.8802], ["Mg", 0.2837, 0.3217, 0.6812], ["Mg", 0.4781, 0.5095, 0.5434], ["O", 0.4785, 0.5414, 0.8317], ["Mg", 0.7342, 0.7422, 0.8689], ["O", 0.3534, 0.1178, 0.8506], ["Mg", 0.8008, 0.7755, 0.6189], ["O", 0.0206, 0.0084, 0.7624], ["O", 0.2986, 0.0586, 0.7658], ["Mg", 0.8889, 0.1607, 0.5737], ["O", 0.5074, 0.6675, 0.6235], ["Mg", 0.0745, 0.2778, 0.8842], ["O", 0.7498, 0.3845, 0.513], ["O", 0.8836, 0.9797, 0.8337], ["O", 0.2009, 0.6473, 0.713], ["Mg", 0.7754, 0.9785, 0.648], ["O", 0.0365, 0.7611, 0.9547], ["Mg", 0.9311, 0.6968, 0.8235], ["O", 0.4349, 0.6532, 0.5439], ["O", 0.4038, 0.2878, 0.72], ["Mg", 0.7227, 0.1306, 0.7047], ["O", 0.9854, 0.5429, 0.5808], ["O", 0.7908, 0.7446, 0.8162], ["O", 0.7833, 0.1087, 0.6149], ["O", 0.5582, 0.244, 0.6416], ["O", 0.7319, 0.4694, 0.9509], ["O", 0.6222, 0.5261, 0.5554], ["O", 0.0043, 0.2157, 0.7372], ["O", 0.0372, 0.4035, 0.5164], ["Mg", 0.5165, 0.7362, 0.7295], ["Mg", 0.6855, 0.3887, 0.5635], ["O", 0.0593, 0.7035, 0.6381], ["O", 0.5927, 0.6906, 0.7739], ["O", 0.3881, 0.9234, 0.9807], ["Mg", 0.6585, 0.3298, 0.6715], ["O", 0.932, 0.5445, 0.8276], ["Mg", 0.6422, 0.155, 0.6059], ["Mg", 0.9184, 0.8934, 0.8774], ["O", 0.9517, 0.0289, 0.5633], ["O", 0.3364, 0.3476, 0.8968], ["O", 0.4566, 0.1015, 0.5016], ["O", 0.1394, 0.9731, 0.8287], ["Mg", 0.2596, 0.8805, 0.5582], ["Mg", 0.0063, 0.0513, 0.8189], ["O", 0.3074, 0.0636, 0.6251], ["O", 0.1238, 0.3606, 0.9382], ["Mg", 0.1913, 0.4199, 0.8114], ["O", 0.194, 0.9988, 0.6946], ["O", 0.639, 0.2869, 0.8019], ["O", 0.3996, 0.7098, 0.7893], ["Mg", 0.3514, 0.9566, 0.6616], ["O", 0.9082, 0.2479, 0.5298], ["O", 0.1834, 0.1786, 0.8884], ["O", 0.5955, 0.8025, 0.5551], ["O", 0.2215, 0.4219, 0.7179], ["O", 0.6381, 0.7384, 0.6962], ["O", 0.4262, 0.0573, 0.6981], ["Mg", 0.8809, 0.044, 0.7421], ["Mg", 0.1912, 0.851, 0.7067], ["O", 0.3964, 0.1807, 0.9404], ["Mg", 0.2872, 0.6479, 0.5517], ["Mg", 0.8377, 0.5692, 0.6046], ["O", 0.1976, 0.5412, 0.6478], ["O", 0.2196, 0.9836, 0.9229], ["Mg", 0.5186, 0.9736, 0.9577], ["O", 0.5519, 0.3726, 0.8712], ["O", 0.4191, 0.8621, 0.4824], ["O", 0.2855, 0.8183, 0.6644], ["O", 0.5015, 0.4266, 0.7637], ["Mg", 0.3202, 0.8311, 0.8024], ["Mg", 0.526, 0.1617, 0.5424], ["Mg", 0.1721, 0.9815, 0.7715], ["Mg", 0.8869, 0.0649, 0.9319], ["Mg", 0.8925, 0.5579, 0.6995], ["O", 0.6097, 0.263, 0.5675], ["Mg", 0.5687, 0.6634, 0.572], ["Mg", 0.6888, 0.871, 0.7224], ["Mg", 0.3375, 0.6174, 0.8285], ["Mg", 0.2828, 0.2574, 0.857], ["O", 0.6684, 0.0128, 0.8174], ["O", 0.0782, 0.3808, 0.7812], ["O", 0.2211, 0.7724, 0.9226], ["O", 0.0042, 0.5722, 0.7357], ["Mg", 0.1102, 0.0384, 0.5498], ["O", 0.0453, 0.1, 0.6457], ["Mg", 0.5258, 0.7867, 0.8097], ["O", 0.0013, 0.9792, 0.9129], ["Mg", 0.0872, 0.2356, 0.6188], ["O", 0.5866, 0.2895, 0.9427], ["Mg", 0.9684, 0.688, 0.9137], ["Mg", 0.4957, 0.517, 0.6332], ["Mg", 0.8865, 0.3759, 0.638], ["Mg", 0.6539, 0.2706, 0.8572], ["O", 0.4811, 0.8856, 0.6452], ["O", 0.6063, 0.8507, 0.9534], ["O", 0.1295, 0.1834, 0.5697], ["Mg", 0.0556, 0.5565, 0.6277], ["Mg", 0.3834, 0.7811, 0.6182], ["O", 0.7681, 0.551, 0.7333], ["Mg", 0.3326, 0.8695, 0.9301], ["O", 0.9807, 0.4739, 0.6656], ["Mg", 0.1059, 0.8709, 0.9261], ["O", 0.2305, 0.3061, 0.6271], ["O", 0.2974, 0.3024, 0.8043], ["Mg", 0.7538, 0.8541, 0.9393], ["Mg", 0.3858, 0.6092, 0.9296], ["O", 0.6743, 0.9968, 0.6898], ["O", 0.8955, 0.8805, 0.6379], ["Mg", 0.171, 0.0183, 0.6388], ["Mg", 0.569, 0.912, 0.5917], ["Mg", 0.8425, 0.3922, 0.9254], ["Mg", 0.2895, 0.1065, 0.7143], ["O", 0.8243, 0.8396, 0.5043], ["O", 0.8251, 0.6439, 0.6565]]}, "structure_after_r2scan": {"lattice_angstrom": [[13.113, 0.0, 0.0], [0.0, 13.113, 0.0], [0.0, 0.0, 35.532]], "sites_fractional": [["In", 0.0435, 0.0139, 0.4598], ["In", 0.2125, 0.2313, 0.4524], ["In", 0.9972, 0.511, 0.4753], ["In", 0.2977, 0.7834, 0.4641], ["In", 0.4819, 0.9902, 0.4605], ["In", 0.8231, 0.2572, 0.4866], ["In", 0.4902, 0.479, 0.4521], ["In", 0.7699, 0.7547, 0.458], ["Sb", 0.1125, 0.3916, 0.4172], ["Sb", 0.3692, 0.1252, 0.413], ["Sb", 0.1438, 0.8709, 0.4139], ["Sb", 0.3761, 0.6291, 0.4153], ["Sb", 0.6434, 0.3592, 0.4203], ["Sb", 0.8803, 0.1255, 0.4239], ["Sb", 0.6312, 0.8824, 0.4177], ["Sb", 0.8867, 0.62, 0.415], ["In", 0.9987, 0.2529, 0.3715], ["In", 0.2529, 0.0019, 0.3661], ["In", 0.0035, 0.7499, 0.3694], ["In", 0.2485, 0.5005, 0.3693], ["In", 0.5049, 0.2559, 0.3706], ["In", 0.7519, 0.0061, 0.371], ["In", 0.5071, 0.7556, 0.3703], ["In", 0.747, 0.4986, 0.3708], ["Sb", 0.125, 0.125, 0.3229], ["Sb", 0.375, 0.375, 0.3229], ["Sb", 0.125, 0.625, 0.3229], ["Sb", 0.375, 0.875, 0.3229], ["Sb", 0.625, 0.125, 0.3229], ["Sb", 0.875, 0.375, 0.3229], ["Sb", 0.625, 0.625, 0.3229], ["Sb", 0.875, 0.875, 0.3229], ["In", 0.0, 0.0, 0.2768], ["In", 0.25, 0.25, 0.2768], ["In", 0.0, 0.5, 0.2768], ["In", 0.25, 0.75, 0.2768], ["In", 0.5, 0.0, 0.2768], ["In", 0.75, 0.25, 0.2768], ["In", 0.5, 0.5, 0.2768], ["In", 0.75, 0.75, 0.2768], ["Sb", 0.125, 0.375, 0.2307], ["Sb", 0.375, 0.125, 0.2307], ["Sb", 0.125, 0.875, 0.2307], ["Sb", 0.375, 0.625, 0.2307], ["Sb", 0.625, 0.375, 0.2307], ["Sb", 0.875, 0.125, 0.2307], ["Sb", 0.625, 0.875, 0.2307], ["Sb", 0.875, 0.625, 0.2307], ["In", 0.0, 0.25, 0.1845], ["In", 0.25, 0.0, 0.1845], ["In", 0.0, 0.75, 0.1845], ["In", 0.25, 0.5, 0.1845], ["In", 0.5, 0.25, 0.1845], ["In", 0.75, 0.0, 0.1845], ["In", 0.5, 0.75, 0.1845], ["In", 0.75, 0.5, 0.1845], ["Sb", 0.125, 0.125, 0.1384], ["Sb", 0.375, 0.375, 0.1384], ["Sb", 0.125, 0.625, 0.1384], ["Sb", 0.375, 0.875, 0.1384], ["Sb", 0.625, 0.125, 0.1384], ["Sb", 0.875, 0.375, 0.1384], ["Sb", 0.625, 0.625, 0.1384], ["Sb", 0.875, 0.875, 0.1384], ["In", 0.9974, 0.0036, 0.0886], ["In", 0.2526, 0.2483, 0.093], ["In", 0.0014, 0.4967, 0.0919], ["In", 0.2509, 0.7545, 0.0909], ["In", 0.497, 0.0019, 0.0928], ["In", 0.7545, 0.2461, 0.0915], ["In", 0.5055, 0.4965, 0.0903], ["In", 0.7462, 0.7511, 0.0934], ["Sb", 0.1177, 0.3564, 0.0469], ["Sb", 0.3745, 0.1269, 0.0447], ["Sb", 0.1309, 0.8819, 0.0415], ["Sb", 0.3833, 0.6329, 0.0447], ["Sb", 0.6169, 0.3518, 0.0433], ["Sb", 0.8871, 0.1422, 0.0397], ["Sb", 0.615, 0.8702, 0.0482], ["Sb", 0.8595, 0.6118, 0.0473], ["In", 0.0333, 0.2556, 0.9796], ["In", 0.2569, 0.0178, 0.9903], ["In", 0.0101, 0.7204, 0.011], ["In", 0.2299, 0.5089, 0.0121], ["In", 0.5072, 0.2098, 0.9885], ["In", 0.7299, 0.017, 0.0096], ["In", 0.4816, 0.7761, 0.9922], ["In", 0.7869, 0.4367, 0.0065], ["O", 0.7781, 0.1149, 0.8997], ["Mg", 0.5667, 0.4175, 0.8167], ["O", 0.8088, 0.2821, 0.6791], ["Mg", 0.2993, 0.6622, 0.7545], ["O", 0.0994, 0.5815, 0.9085], ["Mg", 0.1602, 0.655, 0.9537], ["O", 0.9873, 0.1913, 0.8399], ["Mg", 0.7381, 0.4071, 0.7683], ["Mg", 0.6663, 0.134, 0.7857], ["O", 0.7646, 0.8762, 0.8865], ["O", 0.273, 0.0202, 0.5464], ["O", 0.2467, 0.4963, 0.559], ["Mg", 0.5312, 0.8115, 0.9065], ["O", 0.873, 0.3558, 0.7706], ["O", 0.9172, 0.3764, 0.9758], ["Mg", 0.4029, 0.0232, 0.5835], ["O", 0.0735, 0.6207, 0.508], ["O", 0.0662, 0.9231, 0.5064], ["O", 0.605, 0.0821, 0.973], ["O", 0.2551, 0.2629, 0.5076], ["Mg", 0.3594, 0.1564, 0.7977], ["Mg", 0.7308, 0.7535, 0.5355], ["Mg", 0.1005, 0.0825, 0.925], ["Mg", 0.5904, 0.7665, 0.6502], ["O", 0.8685, 0.0655, 0.6914], ["Mg", 0.9677, 0.4719, 0.7791], ["Mg", 0.4458, 0.9865, 0.7604], ["O", 0.69, 0.66, 0.4936], ["Mg", 0.473, 0.2684, 0.9049], ["Mg", 0.2973, 0.394, 0.5228], ["O", 0.2684, 0.5384, 0.9564], ["Mg", 0.969, 0.8569, 0.7545], ["O", 0.0034, 0.7626, 0.8688], ["O", 0.6145, 0.4718, 0.6748], ["O", 0.6908, 0.8545, 0.6257], ["O", 0.8096, 0.4197, 0.5968], ["Mg", 0.9373, 0.6475, 0.5449], ["O", 0.9533, 0.2542, 0.6158], ["Mg", 0.4665, 0.7917, 0.5317], ["O", 0.4115, 0.8698, 0.5763], ["Mg", 0.0971, 0.7701, 0.5113], ["O", 0.5058, 0.1213, 0.7848], ["O", 0.5042, 0.5293, 0.9148], ["O", 0.7147, 0.5785, 0.8798], ["O", 0.3969, 0.4394, 0.6695], ["Mg", 0.876, 0.2052, 0.8761], ["Mg", 0.6053, 0.4255, 0.9244], ["O", 0.1613, 0.1476, 0.9703], ["O", 0.5587, 0.0437, 0.5841], ["O", 0.4285, 0.7391, 0.938], ["Mg", 0.784, 0.8887, 0.8055], ["Mg", 0.2274, 0.035, 0.8666], ["Mg", 0.7526, 0.0075, 0.8634], ["Mg", 0.9374, 0.8974, 0.5343], ["Mg", 0.4803, 0.5768, 0.7794], ["Mg", 0.2092, 0.6852, 0.6519], ["Mg", 0.9887, 0.9717, 0.6147], ["Mg", 0.424, 0.0789, 0.8984], ["Mg", 0.8692, 0.2538, 0.7299], ["O", 0.8794, 0.5332, 0.515], ["O", 0.4392, 0.4269, 0.593], ["Mg", 0.1004, 0.7766, 0.5968], ["O", 0.4229, 0.4364, 0.5006], ["Mg", 0.0819, 0.2473, 0.5254], ["O", 0.1299, 0.3976, 0.8629], ["Mg", 0.5405, 0.9523, 0.6894], ["O", 0.6963, 0.4923, 0.8089], ["O", 0.579, 0.744, 0.8621], ["O", 0.2339, 0.7374, 0.8373], ["Mg", 0.981, 0.265, 0.7918], ["O", 0.7884, 0.1431, 0.7562], ["Mg", 0.111, 0.5053, 0.703], ["Mg", 0.493, 0.1826, 0.6896], ["Mg", 0.7303, 0.5282, 0.5121], ["O", 0.4261, 0.6019, 0.7246], ["O", 0.456, 0.9412, 0.9073], ["Mg", 0.2908, 0.4374, 0.6134], ["Mg", 0.1279, 0.2971, 0.7369], ["Mg", 0.2011, 0.6722, 0.8829], ["Mg", 0.0206, 0.5, 0.8715], ["O", 0.8254, 0.7173, 0.9262], ["O", 0.8064, 0.6779, 0.5756], ["O", 0.8219, 0.8936, 0.7524], ["Mg", 0.5261, 0.2647, 0.7589], ["Mg", 0.2536, 0.2379, 0.9367], ["O", 0.9723, 0.1921, 0.9238], ["O", 0.8111, 0.9635, 0.9651], ["Mg", 0.7248, 0.6243, 0.7831], ["Mg", 0.9651, 0.7625, 0.6685], ["O", 0.2832, 0.5222, 0.7886], ["Mg", 0.7016, 0.5949, 0.6902], ["Mg", 0.5708, 0.5962, 0.8697], ["Mg", 0.3031, 0.5322, 0.6936], ["Mg", 0.4975, 0.4677, 0.7099], ["Mg", 0.1078, 0.8121, 0.8282], ["Mg", 0.5247, 0.0309, 0.8319], ["Mg", 0.2732, 0.1766, 0.5957], ["O", 0.1305, 0.9232, 0.5985], ["O", 0.0204, 0.7542, 0.7893], ["O", 0.0075, 0.7749, 0.5554], ["O", 0.9164, 0.5073, 0.9131], ["Mg", 0.0759, 0.0997, 0.7044], ["Mg", 0.1037, 0.5118, 0.546], ["Mg", 0.6504, 0.1487, 0.9258], ["Mg", 0.4876, 0.2856, 0.5985], ["O", 0.6175, 0.2286, 0.7174], ["Mg", 0.3332, 0.1376, 0.5208], ["O", 0.1902, 0.2037, 0.7016], ["O", 0.7912, 0.3318, 0.8767], ["O", 0.5392, 0.8789, 0.7379], ["O", 0.2284, 0.8248, 0.7614], ["O", 0.559, 0.1435, 0.8801], ["Mg", 0.4202, 0.456, 0.8762], ["O", 0.1024, 0.1466, 0.4819], ["Mg", 0.7828, 0.5808, 0.9269], ["Mg", 0.3378, 0.3871, 0.7609], ["Mg", 0.0268, 0.4771, 0.9546], ["O", 0.2457, 0.7661, 0.5196], ["Mg", 0.794, 0.48, 0.85], ["O", 0.2492, 0.7271, 0.5963], ["O", 0.0864, 0.578, 0.9933], ["Mg", 0.216, 0.4556, 0.909], ["O", 0.4462, 0.912, 0.8121], ["Mg", 0.9084, 0.4039, 0.548], ["O", 0.4027, 0.1866, 0.5691], ["Mg", 0.0822, 0.6872, 0.7454], ["O", 0.0414, 0.8, 0.712], ["Mg", 0.894, 0.1592, 0.6523], ["O", 0.3059, 0.5612, 0.8812], ["Mg", 0.2877, 0.3123, 0.6824], ["Mg", 0.4778, 0.4974, 0.5456], ["O", 0.4758, 0.5337, 0.8328], ["Mg", 0.733, 0.7332, 0.8696], ["O", 0.3515, 0.1145, 0.8522], ["Mg", 0.8055, 0.7674, 0.6191], ["O", 0.0243, 0.9975, 0.7635], ["O", 0.2999, 0.0516, 0.7677], ["Mg", 0.8977, 0.1536, 0.5763], ["O", 0.5137, 0.6565, 0.6251], ["Mg", 0.0725, 0.2712, 0.886], ["O", 0.7546, 0.3741, 0.5139], ["O", 0.886, 0.97, 0.8353], ["O", 0.2013, 0.6378, 0.7134], ["Mg", 0.7815, 0.9684, 0.65], ["O", 0.0365, 0.7551, 0.9556], ["Mg", 0.9312, 0.6888, 0.8245], ["O", 0.4392, 0.6445, 0.5451], ["O", 0.3937, 0.256, 0.7239], ["Mg", 0.7271, 0.1232, 0.7055], ["O", 0.9904, 0.5348, 0.5823], ["O", 0.7912, 0.7356, 0.8173], ["O", 0.7917, 0.0995, 0.6167], ["O", 0.5623, 0.2332, 0.6438], ["O", 0.7302, 0.4602, 0.9516], ["O", 0.6247, 0.5152, 0.5549], ["O", 0.0065, 0.2044, 0.7398], ["O", 0.0505, 0.3972, 0.518], ["Mg", 0.5239, 0.7294, 0.7309], ["Mg", 0.6908, 0.3794, 0.5648], ["O", 0.0642, 0.6925, 0.6393], ["O", 0.5928, 0.6798, 0.7758], ["O", 0.3877, 0.9164, 0.9811], ["Mg", 0.6594, 0.3215, 0.6744], ["O", 0.9319, 0.5364, 0.8291], ["Mg", 0.6499, 0.1449, 0.6087], ["Mg", 0.918, 0.8843, 0.8793], ["O", 0.9574, 0.021, 0.5647], ["O", 0.3341, 0.3403, 0.8981], ["O", 0.4704, 0.0966, 0.5015], ["O", 0.1426, 0.9634, 0.8295], ["Mg", 0.2659, 0.8751, 0.5618], ["Mg", 0.0088, 0.041, 0.8199], ["O", 0.3114, 0.0518, 0.6277], ["O", 0.121, 0.3533, 0.9394], ["Mg", 0.1922, 0.4164, 0.8121], ["O", 0.1982, 0.9904, 0.6979], ["O", 0.6394, 0.2834, 0.8011], ["O", 0.4001, 0.7059, 0.7926], ["Mg", 0.354, 0.9476, 0.6657], ["O", 0.9173, 0.2436, 0.5329], ["O", 0.181, 0.1717, 0.8895], ["O", 0.6013, 0.7907, 0.5556], ["O", 0.2246, 0.4115, 0.7192], ["O", 0.6461, 0.7311, 0.6982], ["O", 0.4304, 0.0449, 0.7008], ["Mg", 0.8841, 0.0363, 0.7441], ["Mg", 0.1907, 0.8413, 0.7073], ["O", 0.396, 0.1725, 0.9411], ["Mg", 0.2927, 0.6449, 0.553], ["Mg", 0.8452, 0.561, 0.6067], ["O", 0.2058, 0.5306, 0.648], ["O", 0.2197, 0.9766, 0.924], ["Mg", 0.5186, 0.9665, 0.9586], ["O", 0.5491, 0.3648, 0.8712], ["O", 0.4266, 0.8552, 0.4834], ["O", 0.2866, 0.8097, 0.6659], ["O", 0.4956, 0.4197, 0.7633], ["Mg", 0.3215, 0.8271, 0.8058], ["Mg", 0.5391, 0.1471, 0.5444], ["Mg", 0.1767, 0.9704, 0.7709], ["Mg", 0.8869, 0.0554, 0.9342], ["Mg", 0.8963, 0.5452, 0.7019], ["O", 0.617, 0.2528, 0.5697], ["Mg", 0.572, 0.6522, 0.5731], ["Mg", 0.6939, 0.8647, 0.7245], ["Mg", 0.3342, 0.6119, 0.8296], ["Mg", 0.2785, 0.2523, 0.8579], ["O", 0.6718, 0.0061, 0.8183], ["O", 0.0806, 0.3726, 0.7819], ["O", 0.2206, 0.7647, 0.924], ["O", 0.0064, 0.5615, 0.7378], ["Mg", 0.1167, 0.0298, 0.5518], ["O", 0.0489, 0.0881, 0.6473], ["Mg", 0.5276, 0.7806, 0.8106], ["O", 0.0014, 0.971, 0.9145], ["Mg", 0.0949, 0.225, 0.6221], ["O", 0.5845, 0.2825, 0.9427], ["Mg", 0.9683, 0.6811, 0.915], ["Mg", 0.5017, 0.5059, 0.6354], ["Mg", 0.8892, 0.3659, 0.6402], ["Mg", 0.6518, 0.2651, 0.8566], ["O", 0.4845, 0.8735, 0.6484], ["O", 0.6054, 0.8422, 0.9544], ["O", 0.1337, 0.1746, 0.5717], ["Mg", 0.0617, 0.5456, 0.6295], ["Mg", 0.3876, 0.775, 0.6207], ["O", 0.7717, 0.5391, 0.7352], ["Mg", 0.3325, 0.8618, 0.9307], ["O", 0.985, 0.4642, 0.6673], ["Mg", 0.1072, 0.8648, 0.9281], ["O", 0.2396, 0.297, 0.6277], ["O", 0.2977, 0.2976, 0.8057], ["Mg", 0.7537, 0.8437, 0.9411], ["Mg", 0.3837, 0.6018, 0.9304], ["O", 0.6783, 0.9891, 0.691], ["O", 0.9014, 0.8694, 0.6388], ["Mg", 0.1756, 0.0076, 0.6417], ["Mg", 0.5755, 0.8995, 0.5928], ["Mg", 0.8408, 0.381, 0.9269], ["Mg", 0.2962, 0.1091, 0.7169], ["O", 0.8298, 0.8296, 0.5055], ["O", 0.8344, 0.6376, 0.6586]]}, "definitions": "The barrier for holes is the channel's valence edge less the insulator's, and that for electrons is the insulator's conduction edge less the channel's. By our own rule, the glass's valence edge passes over one filled level for every 20 anions, which in oxides usually puts it 0.2 to 0.7 eV under the highest, and with nitrogen can put it further. Its conduction edge passes over up to as many empty levels that are spread over fewer than ten atoms.", "notes_on_the_results": {"caveats": ["The channel has next to no gap in this calculation, and any that the real one has would lower the barrier for electrons."]}, "run_times": ["r²SCAN and HSE06 on the channel's crystal in our DFT code (8 atoms): 59 s on 16 vCPUs (AMD EPYC).", "melt, quench and vibrations of the glass with PET-MAD, 6 runs (132 atoms): 2,167 to 2,276 s each on 4 vCPUs (AMD EPYC).", "r²SCAN relaxation of the glass in our DFT code, 6 runs (132 atoms): 111 to 925 s each on 16 vCPUs (AMD EPYC, Intel Xeon).", "levels of the glass in our DFT code, once with HSE06 and twice with dielectric-dependent PBE0, 6 runs (132 atoms): 323 to 548 s each on 16 vCPUs (AMD EPYC).", "melt and quench of the insulator on the channel with PET-MAD, 10 runs (330 atoms): 804 to 3,514 s each on 16 vCPUs (AMD EPYC, Intel Xeon).", "r²SCAN relaxation of the stack in our DFT code, 10 runs (330 atoms): 360 to 1,215 s each on 16 vCPUs (AMD EPYC, Intel Xeon)."]}